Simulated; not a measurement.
{"formula": "Sr2YGaCr2O7", "space_group": "Ima2", "property": "magnetic ground state among collinear orders", "method": {"name": "r²SCAN+U (U = 1 eV on Cr)", "program": "dft", "known_error": "On oxides and halides with a U in our tests, it told rightly whether a magnet has a net moment or is an antiferromagnet in 158 of 184, missed measured ordered moments by 0.3 μB on average, and gave an order to 10 of 11 that really have none. Its competing phases and elements may have used any of our builds. Put on one zero, their energies agreed within 0.13 meV per atom in nine of ten, but about one magnetic run in fifty ended in another state."}, "notes": ["The moments are spins alone, and a site's is that within a sphere whose radius is about 0.4 of its atom's shortest bond.", "In our tests on oxides, the gap in r²SCAN with a U missed measured ones by 0.5 eV on average, and was about as often too wide as too narrow."], "caution": "Some of these results are doubtful; see the notes after them.", "structure": {"cell": {"a": 22.565, "b": 5.592, "c": 5.477}, "sites": [["Sr", "8c", 0.1524, 0.0198, 0], ["Y", "4a", 0, 0, 0.0059], ["Ga", "4b", 0.25, 0.5703, 0.9692], ["Cr", "8c", 0.0686, 0.5009, 0.0086], ["O", "4b", 0.25, 0.6297, 0.6281], ["O", "8c", 0.0646, 0.2265, 0.2348], ["O", "8c", 0.0675, 0.7252, 0.2843], ["O", "8c", 0.1757, 0.0473, 0.5298]], "relaxed_in": "r²SCAN+U (U = 1 eV on Cr)", "starting_structure": "a calculated one from the Materials Project"}, "values": {"magnetic_order": "antiferromagnetic", "kind_of_order_is_decided_in_this_method": true, "net_moment_μB_per_formula_unit": 0.0, "site_moments_μB": {"Cr": [2.75, -2.75]}, "list_of_orders": [{"order": "spins opposed in all of the Cr–Cr pairs at 3.10 Å, all at 3.91 Å, all at 3.92 Å and all at 8.19 Å", "energy_meV_per_magnetic_atom": -435}, {"order": "the ground state's order (spins opposed in all of the Cr–Cr pairs at 3.10 Å, all at 3.91 Å, all at 3.92 Å and none at 8.19 Å)", "energy_meV_per_magnetic_atom": -434}, {"order": "spins opposed in all of the Cr–Cr pairs at 3.10 Å, half at 3.91 Å, half at 3.92 Å and all at 8.19 Å", "energy_meV_per_magnetic_atom": -387}, {"order": "spins opposed in all of the Cr–Cr pairs at 3.10 Å, none at 3.91 Å, none at 3.92 Å and all at 8.19 Å", "energy_meV_per_magnetic_atom": -333}, {"order": "parallel spins", "energy_meV_per_magnetic_atom": 0}]}, "ground_state": {"method": "r²SCAN+U", "program": "dft", "energy_above_hull_meV_per_atom": 58}, "notes_on_the_results": {"notes": ["By their coarse meshes of k-points, the list's energies can be several meV off.", "With no atom moved, an order that alternates from cell to cell lies 0.7 meV per Cr lower than the order that the search found.", "Spins are opposed in all of the Cr–Cr pairs at 3.10 Å and in all at 3.91 Å. The pairs that O bridges at over 140° are Cr–O–Cr at 3.91 Å (168°) and 3.92 Å (168°), all opposed.", "No state is clearly lower than this one, of those found from 24 collinear starts. The list's distances and energies, per Cr, are from rougher runs with fewer k-points, on one structure close to the final one. With the two compared states relaxed and with the full k-points, this state lies 308 meV per Cr below parallel spins. The list leaves out further states, from −241 up. In the list, the state at 0 is a metal."]}}